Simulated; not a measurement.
{"formula": "Mg2GaCrN4", "space_group": "Pmn2_1", "property": "electric field gradients and quadrupole couplings", "method": {"name": "r²SCAN", "program": "dft", "known_error": "In our tests on 74 crystals, none a known magnet or with a U, 83 quadrupole couplings lay typically 10% from the measured ones, but small ones can be far off, and in four salts with nearly degenerate d orbitals Fe's Mössbauer splittings were mostly 1.6 to 3 times too large."}, "notes": ["The gradients are for atoms at rest. Vzz is the tensor's principal value of largest size. A coupling is the size of eQVzz/h, for the isotope's tabulated quadrupole moment Q (Stone, IAEA, INDC(NDS)-0833, 2021). A site's number counts its element's sites in the structure's order.", "The gradients are those of the magnetic state, whose order, uneven filling of the orbitals or slight distortion can give a site a gradient or an asymmetry that the structure's symmetry forbids. Where it makes a site's atoms differ, the largest is given. An NQR line leaves out the hyperfine field of that order, which would split it.", "The remaining notes are on the crystal's structure and ground state.", "r²SCAN can choose the wrong magnetic order, or give one to a crystal that really has none."], "caution": "The crystal's structure or ground state is in some doubt; see the notes after the results.", "structure": {"cell": {"a": 6.383, "b": 5.697, "c": 5.163}, "sites": [["Mg", "4b", 0.2485, 0.1697, 0], ["Ga", "2a", 0, 0.3466, 0.4964], ["Cr", "2a", 0, 0.666, 0.9934], ["N", "2a", 0, 0.3752, 0.119], ["N", "2a", 0, 0.6558, 0.6511], ["N", "4b", 0.2382, 0.8148, 0.0931]], "relaxed_in": "r²SCAN", "starting_structure": "a calculated one from the Alexandria database"}, "values": {"sites": {"Mg": {"Vzz_1e21_V_per_m2": -0.87, "asymmetry": 0.55, "isotope": "25Mg", "quadrupole_coupling_size_MHz": 4.18, "highest_NQR_line_MHz": 1.19}, "Ga": {"Vzz_1e21_V_per_m2": 1.9, "asymmetry": 0.05, "Vzz_axis": "at 62° to its shortest bond (to N)", "isotope": "69Ga", "quadrupole_coupling_size_MHz": 7.87, "highest_NQR_line_MHz": 3.94}, "Cr": {"Vzz_1e21_V_per_m2": -5.7, "asymmetry": 0.05, "isotope": "53Cr", "quadrupole_coupling_size_MHz": 20.7, "highest_NQR_line_MHz": 10.3}, "N1": {"Vzz_1e21_V_per_m2": 1.59, "asymmetry": 0.31, "isotope": "14N", "quadrupole_coupling_size_MHz": 0.785, "highest_NQR_line_MHz": 0.65}, "N2": {"Vzz_1e21_V_per_m2": 1.88, "asymmetry": 0.24, "isotope": "14N", "quadrupole_coupling_size_MHz": 0.93, "highest_NQR_line_MHz": 0.754}, "N3": {"Vzz_1e21_V_per_m2": 2.29, "asymmetry": 0.18, "isotope": "14N", "quadrupole_coupling_size_MHz": 1.13, "highest_NQR_line_MHz": 0.9}}}, "ground_state": {"method": "r²SCAN", "program": "dft", "energy_above_hull_meV_per_atom": 70, "magnetic_order": "ferromagnetic"}, "notes_on_the_results": {"notes": ["Among the atoms of Ga, Vzz lies along 2 different directions.", "By Löwdin's projections, Ga's p orbital along the axis of Vzz holds 0.54 electrons, and the two across it 0.54 each on average. These counts move charge from anions to cations, so they compare only between sites with like neighbours, and to about 0.03 electron. In our tests an imbalance of under 0.2 electron followed the gradient poorly.", "The remaining notes are on the crystal's structure and ground state.", "Without a U, the gap in r²SCAN of a compound with moments on an open d shell can be several times too narrow."]}, "run_times": {"this_property": ["r²SCAN single point with electric field gradients (16 atoms, 256 k-points, spin-polarised): 27 s on 16 vCPUs (AMD EPYC).", "r²SCAN single point (16 atoms, 256 k-points, spin-polarised): 33 s on 16 vCPUs (AMD EPYC).", "Together these used 16 vCPU-minutes."]}}